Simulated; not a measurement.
{"formula": "BeI2", "space_group": "I4_1/acd", "property": "relaxed structure and ground state", "method": {"name": "PBEsol", "program": "dft", "in_general": "The crystal is relaxed with density functional theory in a plane-wave PAW code, using PBEsol, a GGA functional, with spin. DFT starts from a learned potential's guess (PET-MAD or PET-OMat) where that lies near the starting structure, and from the starting structure too where the guess goes far. A few collinear magnetic orders are tried wherever a moment survives, and the relaxation keeps the starting symmetry unless such an order lowers it. All this is at 0 K, for perfectly ordered crystals, without zero-point energy, spin–orbit coupling, a Hubbard U or long-range dispersion forces.", "caveats": ["Spin–orbit coupling, which is left out, may narrow this gap. In our tests on 207 iodides, pooled over methods from PBE and r²SCAN to hybrids and G₀W₀, it took 0.2 eV off the gap in the median, and up to 0.5."]}, "values": {"volume_Å3_per_atom": 33.75, "density_g_per_cm3": 4.31, "formation_energy_eV_per_atom": -0.556, "band_gap_eV": 3.96, "least_direct_gap_eV": 3.96, "magnetic_order": "none"}, "structure": {"origin_choice": 2, "cell": {"a": 12.414, "c": 21.022}, "sites": [["Be", "32g", 0.0884, 0.1259, 0.3114], ["I", "16d", 0, 0.25, 0.009], ["I", "16e", 0.1944, 0, 0.25], ["I", "32g", 0.0352, 0.0262, 0.8756]], "relaxed_in": "PBEsol", "starting_structure": "a measured one from the Crystallography Open Database", "before_relaxation": {"space_group": "I4_1/acd", "origin_choice": 2, "cell": {"a": 12.19, "c": 21.325}, "sites": [["Be", "32g", 0.094, 0.127, 0.3118], ["I", "16d", 0, 0.25, 0.0073], ["I", "16e", 0.2057, 0, 0.25], ["I", "32g", 0.0277, 0.0202, 0.8757]]}}, "measured": ["Measured at an unlisted temperature: a = 12.190 Å and c = 21.325 Å (Zhurnal Neorganicheskoi Khimii 45, 1619, 2000; COD 1526855). The relaxed volume is 2.2% larger. In the measured cell, the relaxed fractional coordinates put every atom within 0.14 Å of its measured place."], "notes_on_the_results": {"notes": ["Relaxed BeI₂: space group I4_1/acd, 48 atoms in the primitive cell, 33.75 Å³ per atom, 4.31 g/cm³", "Neighbours: Be has 4 I at 2.39 to 2.42 Å [BeI₄ tetrahedron, angles 102 to 113°]. I1 has 2 Be at 2.40 Å (104° apart). I2 has 2 Be at 2.42 Å (114° apart). I3 has 2 Be at 2.39 and 2.41 Å (104° apart). The shortest Be–Be distance is 3.78 Å.", "Formation energy: −0.556 eV per atom, from hcp Be (space group P6_3/mmc) and solid I₂ (space group Cmce).", "Magnetism: no moments survive from a start with parallel spins.", "Band gap (PBEsol): 3.96 eV, direct, at Γ. Spin–orbit coupling, which is left out, may narrow this gap. In our tests on 207 iodides, pooled over methods from PBE and r²SCAN to hybrids and G₀W₀, it took 0.2 eV off the gap in the median, and up to 0.5."]}, "run_times": {"this_calculation": ["The learned potential PET-MAD, first guess at the structure, which DFT may not use (48 atoms): 15 s on 4 vCPUs (AMD EPYC).", "PBEsol single point (48 atoms, 2×2×2 k-mesh, spin-polarised): 2.2 min on 4 vCPUs (Intel Xeon).", "PBEsol single point (48 atoms, 3×3×3 k-mesh): 12 s on 16 vCPUs (AMD EPYC).", "PBEsol relaxation (48 atoms, 2×2×2 k-mesh, 5 steps): 35 s on 16 vCPUs (AMD EPYC).", "PBEsol single point with band energies, 2 runs (48 atoms, 2×2×2 k-mesh): 12 s (bands at 6 k-points) and 19 s (bands at 15 k-points) on 16 vCPUs (AMD EPYC).", "Together these used 31 vCPU-minutes."]}}